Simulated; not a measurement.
{"formula": "MgFeV(P2O7)2", "space_group": "P1", "property": "band gap and magnetic moments under pressure", "method": {"name": "r²SCAN+U (U = 2.5 eV on Fe and 1 eV on V), from cells of slightly less and more volume with the shape and atoms relaxed, at 0 K", "program": "dft", "known_error": "In our tests of r²SCAN on nine mostly stiff crystals without moments, the gap's dE/d ln V was on average 1.0 eV from the measured one and its dE/dP 7 meV per GPa, though a soft crystal's error per GPa can be many times that, and those tests say nothing of a magnet's slopes."}, "notes": ["The remaining notes are on the crystal's structure and ground state.", "In our tests on oxides, the gap in r²SCAN with a U missed measured ones by 0.5 eV on average, and was about as often too wide as too narrow.", "r²SCAN+U can choose the wrong magnetic order, or give one to a crystal that really has none."], "caution": "Some of these results are doubtful; see the notes after them.", "structure": {"cell": {"a": 4.916, "b": 6.769, "c": 8.079, "alpha": 93.91, "beta": 92.62, "gamma": 105.58}, "sites": [["Mg", "1a", -0.0154, 0.0006, 0.0021], ["Fe", "1a", 0.7456, 0.4897, 0.167], ["V", "1a", 0.8001, 0.0647, 0.6184], ["P", "1a", 0.1629, 0.2612, 0.3144], ["P", "1a", 0.2011, 0.8564, 0.4038], ["P", "1a", 0.411, 0.3142, 0.8084], ["P", "1a", 0.4507, 0.7447, 0.9122], ["O", "1a", 0.0217, 0.2739, 0.4727], ["O", "1a", 0.0386, 0.8854, 0.5531], ["O", "1a", 0.0689, 0.6561, 0.2994], ["O", "1a", 0.1046, 0.1817, 0.807], ["O", "1a", 0.1708, 0.0246, 0.2708], ["O", "1a", 0.1747, 0.7821, 0.9522], ["O", "1a", 0.3929, 0.5426, 0.7886], ["O", "1a", 0.4648, 0.3964, 0.3187], ["O", "1a", 0.5146, 0.8975, 0.4448], ["O", "1a", 0.5466, 0.3085, 0.9801], ["O", "1a", 0.5737, 0.259, 0.6681], ["O", "1a", 0.6369, 0.7233, 0.0668], ["O", "1a", 0.645, 0.9147, 0.825], ["O", "1a", 0.9812, 0.2751, 0.1564]], "relaxed_in": "r²SCAN+U (U = 2.5 eV on Fe and 1 eV on V)", "starting_structure": "a calculated one from the Alexandria database"}, "values": {"gap_slope_with_pressure_meV_per_GPa": -23.5, "gap_slope_with_log_volume_eV": 1.41, "least_direct_gap_slope_with_log_volume_eV": 0.89, "log_moment_slope_with_log_volume": 0.05, "hydrostatic_bulk_modulus_GPa": 60.1}, "ground_state": {"method": "r²SCAN+U", "program": "dft", "energy_above_hull_meV_per_atom": 30, "band_gap_eV": 1.2, "magnetic_order": "ferrimagnetic", "kind_of_order_is_decided_in_this_method": false}, "notes_on_the_results": {"notes": ["With 2% less and more volume (steps of 0.02 in ln V), and the shape and atoms relaxed, in the same magnetic order, the pressure changes by +1.21 and −1.19 GPa, which is a bulk modulus of 60.1 GPa. Each 1% of volume changes a by 0.40%, b by 0.30% and c by 0.35%, and the angles too.", "The r²SCAN+U gap changes by −29 meV when squeezed and by +27 meV when stretched, so dE/d ln V is 1.41 eV and dE/dP is −23.5 meV per GPa.", "The least direct gap changes by −21 meV when squeezed and by +15 meV when stretched, so its dE/d ln V is 0.89 eV and its dE/dP is −14.9 meV per GPa.", "The integral of the spin density's size, which is 0.34 μB per atom, changes by −0.09% when squeezed and by +0.11% when stretched, so d ln m/d ln V is 0.05. The net moment doesn't change.", "A slope of under 1 eV in the volume is within the method's error, so even its sign is unsure.", "The remaining notes are on the crystal's structure and ground state.", "The magnetic order is undecided, since the lowest states are too close to rank with confidence."]}, "run_times": {"this_property": ["r²SCAN+U relaxation in a fixed cell, 11 runs (21 atoms, 160 k-points, spin-polarised): from 2.1 min to 4.6 min (both of those: 6 steps) on 16 vCPUs, summing to 40 min.", "r²SCAN+U single point with band energies, 3 runs (21 atoms, 160 k-points, spin-polarised): from 61 s (bands at 69 k-points) to 82 s (bands at 67 k-points) on 16 vCPUs, summing to 3.5 min.", "Together these used 11 vCPU-hours."]}}